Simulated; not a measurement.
{"formula": "KLaTe2", "space_group": "R-3m", "property": "point defect", "of": {"defect": "interstitial La"}, "method": {"name": "HSE06 supercell at one k-point, with the atoms held where r²SCAN+rVV10 left them after a search in PBEsol, and corrected for its size", "program": "VASP 6.6.1, with our DFT code for the band gap and the permittivities, and pydefect 0.10.1 for the correction"}, "notes": ["Charges from +3 to +1 were calculated, in a supercell of 48 atoms whose images lie 12.7 Å apart. There, at one mean-value k-point, away from Γ, VASP relaxed nine defect structures with PBEsol, and then, with r²SCAN+rVV10, the best at each charge that the defect held. A relaxation stops, often at its first step in the second functional, once it is predicted to gain under 4 meV more in the first or 8 meV in the second, and that gain is counted. One that runs out of steps may have up to 50 meV left. The size correction (after Kumagai and Oba) uses a static permittivity of 7.5 to 13.7 by axis.", "Each charge's spin was chosen at a k-point that splits degenerate levels, and in PBEsol unless another came close there, so a higher one may be the true one. Only its likeliest places were calculated, so a lower one may have been missed. Only the nearest neighbours are listed, so longer bonds may be left out.", "The remaining notes are on the crystal's structure and ground state.", "The gap in r²SCAN+rVV10 is typically 20 to 30% too narrow, by our tests.", "With spin–orbit coupling a gap in r²SCAN+rVV10 is usually too narrow, so it needn't be nearer the real one than the gap without."], "caution": "Some of these results are doubtful; see the notes after them.", "structure": {"cell": {"a": 4.686, "c": 24.219}, "sites": [["K", "3a", 0, 0, 0], ["La", "3b", 0, 0, 0.5], ["Te", "6c", 0, 0, 0.2402]], "relaxed_in": "r²SCAN+rVV10", "starting_structure": "a measured one from the Crystallography Open Database"}, "values": {"host_band_gap_eV": 2.2, "stable_charges": [3, 2, 1, 0], "further_charges_may_be_stable": true, "transition_levels": [{"charges": "+3/+2", "above_valence_band_eV": 1.18, "below_conduction_band_eV": 1.03}, {"charges": "+2/+1", "above_valence_band_eV": 1.67, "below_conduction_band_eV": 0.53}, {"charges": "+1/0", "above_valence_band_eV": null, "below_conduction_band_eV": null}]}, "ground_state": {"method": "r²SCAN+rVV10", "program": "our DFT code", "energy_above_hull_meV_per_atom": 0, "magnetic_order": "none"}, "notes_on_the_results": {"notes": ["VASP then ran HSE06 on three of the defect's structures and on the perfect cell, with the atoms held. Those are the states that were stable in r²SCAN or might become so, with any other spin that lay lowest in PBEsol but that neither of the two could hold, and the hybrid hasn't tested any other charge. The valence-band top is the perfect cell's highest level, moved by r²SCAN's step from its k-point to the true top, and the gap of 2.2 eV is HSE06's by our DFT code. These values leave out spin–orbit coupling, which narrows the ground state's gap by 0.25 eV.", "As the Fermi level rises through the gap, the defect's charge goes from +3 to +2, then +1, then 0. (+3/+2) lies 1.18 eV above the valence-band top and 1.03 eV below the conduction-band bottom. (+2/+1) lies 1.67 eV above the valence-band top and 0.53 eV below the conduction-band bottom. (+1/0) isn't settled: at a charge of 0, a further electron may well be held like the one before it, but this method can't show by how much. It isn't known whether the defect can turn negative.", "Counting from the valence-band top, the study from r²SCAN+rVV10's energies, in the same gap, has (+3/+2) at 1.05 eV; (+2/+1) at 1.67 eV; (+1/0) not settled.", "At a charge of +3, it has 4 Te at 3.03 Å and 3 K at 3.41 to 3.44 Å. At a charge of +2, with one unpaired electron and 79% of the atoms' spin on two La, it has 4 Te at 3.04 to 3.10 Å, 3 K at 3.41 to 3.44 Å and 1 La at 3.55 Å. At a charge of +1, with two unpaired electrons and 63% of the atoms' spin on two La, it has 4 Te at 3.05 to 3.13 Å, 3 K at 3.35 to 3.42 Å and 1 La at 3.46 Å.", "At a charge of +1 a carrier has a wide orbital, which in so small a cell gains up to 0.07 eV too much by exchange with itself, so it may be bound that much less.", "Where La has a partly filled d or f shell, its levels are less sure, since its structures and spins come from semilocal functionals, and a hybrid too can misplace such a shell. Much of the conduction-band bottom lies on La, whose 4f levels r²SCAN+rVV10 misplaces, so the defect's levels are less sure than usual."], "on_the_method": {"known_error": "This sort of defect wasn't checked systematically, but donors' levels deeper than 0.1 eV were 0.3 eV from measured ones on average, and anion vacancies' 0.5 eV."}}, "run_times": {"this_property": ["Our DFT code, r²SCAN single point, 2 runs (4 atoms): 5 s (64 k-points) and 7 s (256 k-points) on 4 vCPUs (AMD EPYC).", "Our DFT code, r²SCAN single point with band energies, 2 runs (4 atoms, 64 k-points): 5 s (bands at 13 k-points) and 7 s (bands at 48 k-points) on 4 vCPUs (AMD EPYC).", "Our DFT code, HSE06 single point with band energies (4 atoms, 64 k-points, bands at 1 k-point): 24 s on 16 vCPUs (AMD EPYC).", "Our DFT code, r²SCAN single point with band energies (4 atoms, 108 k-points, bands at 4 k-points): 6 s on 4 vCPUs (AMD EPYC).", "Our DFT code, r²SCAN DFPT Γ-point phonons, permittivity and Born charges with their ground state (4 atoms, 108 k-points, further k-points of its own for the field's response): 29 s on 4 vCPUs (AMD EPYC).", "pydefect, finite-size charge corrections, 15 runs: 2 to 3 s each on 4 vCPUs, summing to 37 s.", "Its runs, timed or not, include those on the perfect crystal, and the semilocal search for the defect's structures."]}}